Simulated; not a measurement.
{"title": "A matched pair for the selective deposition of Co: CoCp₂, with no inhibitor, on oxidised Ru and on SiO₂", "precursor": "CoCp₂ [bis(cyclopentadienyl)cobalt]", "co-reactant": "H₂ [hydrogen]", "series": ["Selective deposition: CoCp₂ [bis(cyclopentadienyl)cobalt], with no inhibitor, on two surfaces. The first is each member in turn, and the second is amorphous SiO₂ with 4.1 OH per nm²", "Selective deposition: each precursor, with no inhibitor, on two surfaces. The first is a disordered RuO₂ layer on Ru(0001), with 3.8 OH per nm² (a model of ruthenium's native oxide), and the second is amorphous SiO₂ with 4.1 OH per nm²"], "method": "Plane-wave PAW DFT, on periodic slabs. Learned potentials quenched any glass and proposed the poses and paths, and r²SCAN+rVV10 refined the lowest, so it gives the structures, bond lengths and charges. The other functionals' energies are single points on those structures, with hybrids only where the slab has a gap. A lower pose or path may exist, and only a few sorts of first reaction were searched.", "known_errors": "Such calculations failed our test of whether they predict a measured selectivity. A kinetic rule, which we fixed beforehand, turned their energies into a call of growth on one surface, on the other, or with no selectivity. It was right for 22 of 50 published cases (44%), where always saying “no selectivity” is right for 25. Of the 25 selective cases it got 6 and had 3 backwards, and it called 9 of the other 25 selective. Where all the functionals agreed it was right for 19 of 38. On 24 further cases it got 11, as does that same guess. This tests the slabs, the energies and that rule together, and says nothing of any one energy's accuracy. The simpler comparisons of rates that are given here weren't tested themselves, and neither they nor the methods' agreement should be read as a forecast of whether or where a film grows. Each surface is one small, ideal patch, which is taken to stay as it is. A rate is that of the most reactive site that was found, however scarce, so a face with few such sites can seem as reactive as one with many. Steps, grain boundaries, dirt, later reactions, the precursor's decomposition in the gas and the growth of nuclei are left out, so a ratio of first steps' rates isn't a film's selectivity. This method's transition states missed our check against measurements: r²SCAN+rVV10 put 18 of 19, mostly of small molecules on silicon and metals, lower against the gas than experiments do, and was off by 0.38 eV on average (76% of their mean size, or 3.7 decades in a rate at 250 °C), and rev-vdW-DF2 by 0.30 eV (59%). A second check judged r²SCAN+rVV10's mean errors by pass marks that we fixed beforehand. Its measurements are mostly of small molecules, and its desorptions mostly of weakly bound ones, near 200 K. The 55 free-energy barriers to desorption from metals were 22% off, mostly too high, which passes, but is no better than guessing one value for all (rev-vdW-DF2 was 30% off, mostly too low, and misses). Without Au and Ag r²SCAN+rVV10's error is 32%, which would miss. The 31 on bare oxides and graphite were 18% off, which passes (rev-vdW-DF2 was 29% off, and misses). The 20 prefactors of desorption were 1.5 decades off, mostly too high, which only just passes, but is no better than guessing one value for all. The 16 free-energy barriers to a first reaction on metals were 26% off, mostly too low, which misses (rev-vdW-DF2 was 26% off, mostly too low, and misses). The 14 free-energy barriers to a layer's decomposition on metals were 51% off, mostly too high, which misses, and is no better than guessing one value for all (rev-vdW-DF2 was 50% off, and misses). The worst was four times too high, in a perfect layer that left its fragments no free site, and 3 more layers gave no value. The 10 chances that a precursor reacts at a collision were 4.2 decades off, too high in 8, which misses, and is no better than guessing one value for all (rev-vdW-DF2 was 4.0 decades off, too high in 8, and misses). About half of those references are our estimates from the dose that saturates a face, whereas the calculation is for its best site. The 12 chances that H₂ or CH₄ reacts at a collision with a metal were 1.6 decades off, too high in 12, which passes (rev-vdW-DF2 was 1.0 decades off, too high in 10, and passes). The 43 full layers' densities were 27% off, which misses. On metals the outcome was right for 42 of 43 molecules that react on heating, and 18 of 27 that leave whole, which misses. Another 5 of its slowest cases hadn't ended. No rate was checked for a precursor of Mo, Ru or Hf, on a native oxide, or for any precursor on a layer. The SiO₂ slab isn't in its lowest form. The values here count from the slab as it was prepared, unless they say otherwise.", "definitions": "Energies are electronic ones, in eV, with no zero-point term. A binding energy, a top and a reaction energy count from the surface and the molecule apart, and are negative where they lie lower. A reaction's top is its highest saddle, or what stands in for one, and its products may lie higher still. Its barrier is that top above the whole molecule's bound state, as it's given. No barrier was searched between that state and the gas or a path's start, so the desorption barrier is taken as the binding's size. A reaction's values are those of the site where its path was followed, and its product may lie lower at another. A table of the fastest reaction's rates takes each method's own fastest at each temperature. A star marks what is bound to the surface, and ·H a molecule or ligand that has taken up a hydrogen.", "rates": {"about": "Rates are by transition-state theory, from each named method's energies on r²SCAN+rVV10's structures, with a value for each temperature. The spread is the range of the methods' logarithms. rev-vdW-DF2 and optB88-vdW are close kin, so their agreement shows little. Gases are ideal, with their translation, rigid rotation, symmetry number and spin. Calculated vibrations are r²SCAN+rVV10's harmonic ones, of the whole molecule and of the surface's light atoms that it engages. A small imaginary one counts as real, and any under 50 cm⁻¹ is raised to that. Estimated vibrations come from a rule of ours, which turns a gas's rigid motions into soft vibrations and is fitted to calculated ones, so their prefactors are only typical ones. On 919 calculated states, most of them outside that fit, it misses the free energy's thermal part by 12% on average (about 13-fold in a rate at 280 °C), and by far more with bulky ligands, so it's shifted to match a like calculated state where there is one. Where H₂ meets a precursor's fragment, the estimate for a top or an added product is instead the median of the like calculated ones, which misses those by 7% on average. Every site is taken to cover 0.2 nm², to match the calculated one, to ignore its neighbours and to trap each molecule that strikes it while it's empty. Desorption follows from that by detailed balance. “At once” marks a constant over kT/h, about 10¹³ s⁻¹, where this theory fails and no spread is given. A reaction's rate is how fast an unreacted site is converted for good, if that were its only reaction. A product can fall back until its by-product leaves, or until a further step uses it up, which is assumed to take a second. Only the time that a site spends unreacted is counted, so a rate can exceed that step's. The rate includes the wait for a molecule, so it can't exceed the collisions, and methods that all reach that limit may still differ on the barrier. Tunnelling, other conformers and a weakly bound molecule's free gliding are left out, so the spread isn't the whole error. These are single steps on an ideal face, and not rates of growth.", "celsius": [150, 250, 350], "pressures_Pa": {"precursor": 10, "co-reactant": 100}}, "surfaces": {"oxidised Ru": {"is": "a disordered RuO₂ layer on Ru(0001), with 3.8 OH per nm² (a model of ruthenium's native oxide)", "note": "This is one patch of 1.6 nm², whose sites differ from each other and from other patches', and it has many forms of much the same energy. Its thickness and oxygen content were set, and not calculated. In r²SCAN+rVV10 some of its Ru have weak moments, which weren't checked against a measurement.", "work_function_eV": {"r²SCAN+rVV10": 5.54}}, "SiO₂": {"is": "amorphous SiO₂ with 4.1 OH per nm²", "note": "This is one patch of 1.5 nm² of one glass, whose sites differ from each other and from other patches'. It has strained small rings, and hollows about 5 Å deep.", "slab's_band_edges_from_the_vacuum_eV": {"r²SCAN+rVV10": {"highest_filled": -8.15, "lowest_empty": -1.93}, "HSE06-D3(BJ)": {"highest_filled": -9.09, "lowest_empty": -1.75}}}}, "precursor_on_the_clean_surfaces": {"oxidised Ru": {"cell": "1.57 nm², 132 atoms before the gas, 1×1 k-points and 540 eV", "doubts": ["Some of these results are doubtful; see the notes after them."], "whole_molecule": {"shortest_distances_Å": {"its H to the face's O": 2.17}, "bader_charge_of_the_bound_molecule_e": 0.92, "binding_energy_eV": {"r²SCAN+rVV10": -2.33, "rev-vdW-DF2": -2.16, "optB88-vdW": -2.39, "spread": "0.23 eV (10%)"}, "vibrations": "calculated", "desorption": {"log10_prefactor_per_second_at_250_C": 18.8, "log10_rate_constant_per_second": {"r²SCAN+rVV10": [-1.9, 1.4], "rev-vdW-DF2": [-4.7, -0.2, 2.8], "optB88-vdW": [-7.5, -2.4, 1.0]}}}, "fastest_reaction_by_r²SCAN+rVV10_at_250_C": {"equation": "CoCp₂ → C₁₀H₉Co* + H*, by C–H scission, and then H₂O leaves to the gas, taking the face's OH with it", "doubts": ["Some of these results are doubtful; see the notes after them."], "sort": "scission of one of its C–H bonds", "lengths_at_its_top_Å": {"C–H, parting": 1.44, "H–O, forming": 1.19}, "barrier_eV": {"r²SCAN+rVV10": 1.34, "rev-vdW-DF2": 1.36, "optB88-vdW": 1.47, "spread": "0.13 eV (10%)"}, "top_eV": {"r²SCAN+rVV10": -0.99, "rev-vdW-DF2": -0.8, "optB88-vdW": -0.91, "spread": "0.19 eV (19%)"}, "desorption_barrier_of_the_by_product_eV": {"r²SCAN+rVV10": 0.28, "rev-vdW-DF2": 0.17, "optB88-vdW": 0.25, "spread": "0.11 eV (39%)"}, "vibrations": "calculated", "log10_prefactor_per_second_at_250_C": 12.2, "notes_on_the_results": {"doubts": ["Its by-product was taken away and the rest relaxed. A short scan of any bond that held it met nothing harder than the reaction itself, but no saddle was searched for, so the rate is an upper limit."]}}, "note_on_the_rates": "They take the molecule to wait as the bound ion, whose coverage isn't known. An empty site's rate, which is an upper limit, has a log10 of 4.2 at 250 °C in r²SCAN+rVV10.", "log10_rate_of_the_fastest_reaction_per_site_per_second": {"r²SCAN+rVV10": [-2.3, 0.4, 2.3], "rev-vdW-DF2": [-2.6, 0.2], "optB88-vdW": [-3.9, -0.9, 1.2]}, "other_reactions": [{"equation": "O–H* + CoCp₂ → O–Co(C₅H₅)* + CpH", "doubts": ["Its rate, and any one energy for its whole equation, let the by-product leave as the product takes its settled form, which has more bonds to the face. No barrier to that was searched for, so the rate is an upper limit."], "r²SCAN+rVV10": {"top_eV": -0.06}}], "notes_on_the_results": {"doubts": ["The bound molecule is an ion, with a Bader charge of +0.9 e and no bond to the face. Its periodic images repel it, so a lone one would bind more strongly."]}}}, "co_reactant_on_the_clean_surface": {"oxidised Ru": {"cell": "1.57 nm², 132 atoms before the gas, 1×1 k-points and 540 eV", "whole_molecule": {"shortest_distances_Å": {"its H to the face's Ru": 1.98}, "its_most_stretched_bond": "H–H, by 6%", "bader_charge_of_the_bound_molecule_e": 0.08, "binding_energy_eV": {"r²SCAN+rVV10": -0.27, "rev-vdW-DF2": -0.15, "optB88-vdW": -0.15, "spread": "0.12 eV (44%)"}, "vibrations": "calculated", "desorption": {"log10_rate_constant_per_second": {"r²SCAN+rVV10": ["at once", "at once", "at once"], "rev-vdW-DF2": ["at once", "at once", "at once"], "optB88-vdW": ["at once", "at once", "at once"]}}}, "fastest_reaction_by_r²SCAN+rVV10_at_250_C": {"equation": "OH* + H₂ → H* + H₂O", "sort": "condensation of its H–H with the face's O–H group", "lengths_at_its_top_Å": {"H–H, parting": 0.86, "H–O, forming": 1.56, "Ru–H, forming": 1.87}, "barrier_eV": {"rev-vdW-DF2": 0.55, "optB88-vdW": 0.61}, "top_eV": {"r²SCAN+rVV10": 0.27, "rev-vdW-DF2": 0.4, "optB88-vdW": 0.46, "spread": "0.19 eV (70%)"}, "reaction_energy_with_the_by_product_in_the_gas_eV": {"r²SCAN+rVV10": 0.39, "rev-vdW-DF2": 0.43, "optB88-vdW": 0.5, "spread": "0.11 eV (28%)"}, "desorption_barrier_of_the_by_product_eV": {"r²SCAN+rVV10": 1.27, "rev-vdW-DF2": 1.13, "optB88-vdW": 1.16, "spread": "0.14 eV (11%)"}, "vibrations": "calculated", "log10_prefactor_per_second_at_250_C": 12.2}, "log10_rate_of_the_fastest_reaction_per_site_per_second": {"r²SCAN+rVV10": [-0.8, 0.0, 0.5], "rev-vdW-DF2": [-2.4, -1.3, -0.6], "optB88-vdW": [-3.0, -1.8, -1.0], "spread": [2.2, 1.8, 1.5]}, "other_reactions": [{"equation": "H₂ → H* + H*", "r²SCAN+rVV10": {"top_eV": -0.2, "reaction_energy_eV": -0.72}, "notes_on_the_results": {"doubts": ["At 250 °C its product mostly falls back."]}}]}}, "co_reactant_on_what_the_precursor_leaves_at_250_C": {"oxidised Ru": {"the_fragment": "It's the product of CoCp₂ → C₁₀H₉Co* + H*, by C–H scission, and then H₂O leaves to the gas, taking the face's OH with it. The fragment is taken as given. By r²SCAN+rVV10 at 250 °C and 10 Pa it forms at 10^0.4 s⁻¹ for each site. That first reaction has doubts of its own. An atom that is called the face's may be the fragment's.", "cell": "1.57 nm², 150 atoms before the gas, 1×1 k-points and 540 eV", "whole_molecule": {"shortest_distances_Å": {"its H to the face's O": 2.71}, "bader_charge_of_the_bound_molecule_e": 0.0, "binding_energy_eV": {"r²SCAN+rVV10": -0.07, "rev-vdW-DF2": -0.07, "optB88-vdW": -0.09, "spread": "0.02 eV"}, "vibrations": "calculated", "desorption": {"log10_prefactor_per_second_at_250_C": 12.0, "log10_rate_constant_per_second": {"r²SCAN+rVV10": [12.3, 12.3, 12.2], "rev-vdW-DF2": [12.3, 12.3, 12.2], "optB88-vdW": [12.1, 12.1, 12.1], "spread": [0.2, 0.2, 0.1]}}}, "fastest_reaction_by_r²SCAN+rVV10_at_250_C": {"equation": "Co(C₅H₅)(C₅H₄)* + H₂ → CoH(C₅H₄)* + CpH", "doubts": ["Some of these results are doubtful; see the notes after them."], "sort": "transfer of its hydrogen to the fragment's C₅H₅", "lengths_at_its_top_Å": {"H–H, parting": 1.12, "H–C, forming": 1.47, "Co–H, forming": 1.49}, "barrier_eV": {"r²SCAN+rVV10": 1.65, "rev-vdW-DF2": 1.74, "optB88-vdW": 1.68, "spread": "0.09 eV (5%)"}, "reaction_energy_with_the_by_product_in_the_gas_eV": {"r²SCAN+rVV10": 2.23, "rev-vdW-DF2": 2.23, "optB88-vdW": 2.19, "spread": "0.04 eV (2%)"}, "the_same_with_the_product_settled_to_a_lower_form_which_the_rates_do_not_use_eV": {"r²SCAN+rVV10": 1.64, "rev-vdW-DF2": 1.68, "optB88-vdW": 1.69, "spread": "0.05 eV (3%)"}, "desorption_barrier_of_the_by_product_eV": {"r²SCAN+rVV10": 0.82, "rev-vdW-DF2": 0.74, "optB88-vdW": 0.83, "spread": "0.09 eV (11%)"}, "vibrations": "calculated", "log10_prefactor_per_second_at_250_C": 10.7, "notes_on_the_results": {"doubts": ["Its rate has the by-product leave before the product takes its settled form. If the two go together, the reaction may last more readily than its rate says, by up to 1.8 decades in r²SCAN+rVV10 at 250 °C."]}}}}, "comparison": {"about": "These are calculated steps on ideal slabs, and no forecast of whether or where a film grows, even where the methods agree. A rule that we built on such steps called 22 of 50 published cases of selective deposition rightly (44%), where always saying “no selectivity” gets 25. What follows comes from the same states as the rates above. The precursor's uptake is how often an empty site gains it for at least a second. Where the bound molecule stays that long, every collision is assumed to count, less any that a calculated saddle before that state turns back. Otherwise it's the collisions times the chance of its likeliest reaction that leaves its central atom there. It has a range where a product can fall back or carry that atom off, or where the whole molecule, if it ignored its neighbours, would fill most sites but leaves within a second, as the further step that uses that state up takes a second or no time. Where r²SCAN+rVV10 has a by-product leave within that second, its calculated exit is the further step, and gives no range.", "log10_of_the_precursor's_uptake_on_oxidised Ru_over_that_on_SiO₂": {"r²SCAN+rVV10": [5.8, 5.3, 5.1], "rev-vdW-DF2": [11.5, 9.1], "optB88-vdW": [7.1, 5.6, 4.4]}, "at_250_C": "By r²SCAN+rVV10, on oxidised Ru the precursor binds by 2.3 eV and stays, and is assumed to be taken up at every collision, which is an upper limit, as any barrier on its way in is left out. On oxidised Ru it has no bond, and is held only as an ion (+0.9 e), so that binding probably weakens as more arrive, and no hybrid checked it. On SiO₂ the precursor is taken up by reacting (O–H* + CoCp₂ → O–Co(C₅H₅)* + CpH), at about 10^-1 s⁻¹. Its calculated uptake is at least tenfold faster on oxidised Ru by all 3 methods."}, "run_times": {"about": "Measured hours of all the calculations that this pair draws on, most of which other records share. A card is a GPU.", "programs": ["dft", "dft", "PET-MAD-S 1.6.0", "PET-OMat-S 1.0.0", "dft-python", "dft-python", "simple-dftd3 1.7"], "r²SCAN+rVV10": {"core_hours": 3507.8, "card_hours": 0.8}, "rev-vdW-DF2": {"core_hours": 130.13}, "optB88-vdW": {"core_hours": 185.09}, "HSE06-D3(BJ)": {"core_hours": 49.64}, "ωB97M-V": {"core_hours": 105.04}, "searches, and other runs": {"core_hours": 1355.57, "card_hours": 0.11}}}